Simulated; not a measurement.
{"formula": "Ca3BiO3Cl3", "space_group": "Pnma", "property": "lattice thermal conductivity", "of": {"temperature_K": 300}, "method": {"name": "the phonons' Boltzmann equation with three-phonon, four-phonon and isotope scattering, and wave-like tunnelling between branches, on forces from r²SCAN", "program": "The DFT code, phono3py 4.13 and FourPhonon 1.3, with our own scripts for the force constants", "known_error": "In our test of r²SCAN near 300 K on 7 crystals with such strongly damped phonons, it was typically a factor of 1.4 from the measured value, and mostly too low."}, "notes": ["The crystal is taken as perfectly ordered, and any mixing of its elements on one kind of site, as in a solid solution, would usually lower the conductivity, and greatly if their masses differ widely.", "The conductivity is a mean over directions, for the perfect lattice as it is at 0 K, whether or not that survives to this temperature.", "The force constants were fitted to the forces in 36 randomly displaced supercells, with Born charges found by perturbation theory with r²SCAN.", "The strongest bonds set the cubic forces' share, which says little of a loosely held atom.", "The carriers' medians are weighted by the heat that each mode carries, and that of the free path needn't be the product of the other two. These medians follow whichever modes still carry the heat, so more scattering can raise them.", "The carriers' speed along a direction is only its part that way, and the figures that name no direction are of the mean.", "Branches are counted from the lowest at each wavevector.", "The phonons' mesh has 105 wavevectors, and a listed mode's share of the heat is that of all its equivalent wavevectors together. The modes nearest Γ also stand for the longer waves that the mesh misses, so their shares, and those of the lowest frequencies, depend on the mesh. The four-phonon rates are sampled at random, so the lifetime and share of a mode that is scattered mostly that way can be far off.", "Tunnelling between branches is in the conductivity, and is left out of the shares of the heat and of the medians.", "An element's sites are numbered in the order in which the structure lists them.", "Wavevectors q are in the reciprocal axes of the conventional cell.", "The vibrations are calculated without spin–orbit coupling, which can shift them with such heavy atoms.", "The remaining notes are on the crystal's structure and ground state.", "With spin–orbit coupling a gap in r²SCAN is usually too narrow, so it needn't be nearer the real one than the gap without."], "caution": "Some of these results are doubtful; see the notes after them.", "values": {"conductivity_W_per_m_K": 0.69, "conductivity_by_axis_W_per_m_K": {"a": 0.71, "b": 0.93, "c": 0.43}, "isotopically_pure_conductivity_W_per_m_K": 0.7, "conductivity_in_100_nm_grains_W_per_m_K": 0.67, "conductivity_by_axis_within_one_100_nm_grain_W_per_m_K": {"a": 0.7, "b": 0.9, "c": 0.42}, "frequency_below_which_heat_is_carried_in_100_nm_grains_cm-1": {"50%": 61, "90%": 382}, "percent_of_heat_by_the_lowest_three_branches_in_100_nm_grains": 34, "lattice_thermal_diffusivity_mm2_per_s": 0.38, "isochoric_heat_capacity_MJ_per_m3_K": 1.83, "heat_carriers": {"median_free_path_nm": 1.6, "median_speed_km_per_s": 1.5, "median_lifetime_ps": 1.2, "percent_of_heat_capacity_that_carries_half_the_heat": 3.7}, "heat_carriers_along_the_best_direction": {"median_speed_km_per_s": 1.4, "median_lifetime_ps": 1.3, "percent_of_heat_capacity_that_carries_half_the_heat": 1.7}, "heat_carriers_along_the_worst_direction": {"median_speed_km_per_s": 1.1, "median_lifetime_ps": 1.4, "percent_of_heat_capacity_that_carries_half_the_heat": 0.83}, "frequency_below_which_heat_is_carried_cm-1": {"50%": 58, "90%": 375}, "percent_of_heat_by_frequency_cm-1": {"0 to 50": 45, "50 to 100": 19, "100 to 150": 9, "150 to 200": 5, "200 to 250": 6, "250 to 300": 4, "300 to 350": 2, "350 to 400": 2, "400 to 450": 3, "450 to 500": 2, "over 500": 3}, "percent_of_heat_by_branch": {"1": 14, "2": 12, "3": 10, "4": 6, "5": 4, "6": 1, "7 to 120": 53}, "modes_that_carry_the_most_heat": [{"branch": 2, "at": "q = (1/7, 1/5, 1/3)", "equivalent_wavevectors": 8, "frequency_cm-1": 31, "speed_km_per_s": 2.1, "lifetime_ps": 3.8, "percent_of_heat": 2.6}, {"branch": 3, "at": "q = (0, 1/5, 0)", "equivalent_wavevectors": 2, "frequency_cm-1": 31, "speed_km_per_s": 4.4, "lifetime_ps": 3.6, "percent_of_heat": 2.5}, {"branch": 3, "at": "q = (1/7, 0, 1/3)", "equivalent_wavevectors": 4, "frequency_cm-1": 30, "speed_km_per_s": 2.3, "lifetime_ps": 4.8, "percent_of_heat": 2.4}, {"branch": 2, "at": "q = (1/7, 1/5, 0)", "equivalent_wavevectors": 4, "frequency_cm-1": 26, "speed_km_per_s": 2.5, "lifetime_ps": 4.2, "percent_of_heat": 2.1}, {"branch": 1, "at": "q = (0, 1/5, 0)", "equivalent_wavevectors": 2, "frequency_cm-1": 11, "speed_km_per_s": 1.8, "lifetime_ps": 17, "percent_of_heat": 2.0}, {"branch": 4, "at": "q = (1/7, 0, 0)", "equivalent_wavevectors": 2, "frequency_cm-1": 35, "speed_km_per_s": 3.8, "lifetime_ps": 3.0, "percent_of_heat": 2.0}, {"branch": 1, "at": "q = (1/7, 1/5, 0)", "equivalent_wavevectors": 4, "frequency_cm-1": 16, "speed_km_per_s": 1.8, "lifetime_ps": 6.8, "percent_of_heat": 1.7}, {"branch": 2, "at": "q = (0, 1/5, 0)", "equivalent_wavevectors": 2, "frequency_cm-1": 14, "speed_km_per_s": 2.2, "lifetime_ps": 8.4, "percent_of_heat": 1.5}], "heat_capacity_weighted_anharmonic_linewidth_percent_of_frequency": 5.8, "cubic_forces_at_classical_thermal_displacements_percent_of_harmonic": 18, "four_phonon_percent_of_heat_carrying_phonons_scattering": 26, "tunnelling_percent_of_conductivity": 47}, "structure": {"cell": {"a": 6.43, "b": 10.67, "c": 11.619}, "sites": [["Ca", "4c", 0.1445, 0.25, -0.0015], ["Ca", "8d", 0.1386, 0.0764, 0.6154], ["Bi", "4c", 0.111, 0.25, 0.3729], ["O", "4c", 0.2908, 0.25, 0.523], ["O", "8d", 0.0812, 0.6176, 0.5477], ["Cl", "4c", 0.345, 0.25, 0.7914], ["Cl", "8d", 0.0413, 0.5277, 0.8441]], "relaxed_in": "r²SCAN", "starting_structure": "a calculated one from the Materials Cloud three-dimensional crystals database, as copied in the data set Massive Atomic Diversity"}, "ground_state": {"method": "r²SCAN", "program": "dft", "energy_above_hull_meV_per_atom": 0, "magnetic_order": "none"}, "notes_on_the_results": {"notes": ["The conductivity would be 28% higher without four-phonon scattering, and unchanged in the relaxation-time approximation.", "Our own correction for the longest sound waves, which phono3py's mesh samples poorly, gives 5% of the conductivity.", "The grains' walls are taken to scatter every phonon. The conductivity in grains includes 0.32 W/(m K) of tunnelling, which was calculated again with the walls' scattering added to the modes' widths. The values by axis within one grain include tunnelling.", "Tunnelling isn't calculated again for the mean values without four-phonon scattering and with one isotope of each element, but is held at 0.32 W/(m K).", "By the fitted force constants, the lowest optical mode at Γ is 26 cm⁻¹, moving the atoms mostly along b, with 47% of its kinetic energy on Ca (32% on Ca1 and 16% on Ca2), 31% on Bi and 12% on O (11% on O2); and the lowest mode of the waves that double the cell, at q = (0, 0, 1/2), is 21 cm⁻¹, moving the atoms mostly along b, with 40% of its kinetic energy on Bi, 38% on Ca (21% on Ca1 and 17% on Ca2) and 12% on O. Under 40 cm⁻¹ the fit can be off by tens of cm⁻¹, and can hide a weak instability. A mode can be low because its atoms are heavy, so these shares needn't show which atom is held most loosely.", "At 300 K its phonons are strongly damped. Heat then also shifts their frequencies, which is left out, and can change the value by a third or more.", "A separate calculation of its harmonic spectrum, by frozen waves, found no imaginary mode at its own wavevectors.", "The remaining notes are on the crystal's structure and ground state.", "The ground state's band edges weren't searched for again with spin–orbit coupling, so its gap with that may be too wide.", "Without spin–orbit coupling, a wide gap in r²SCAN of an oxide of Bi is typically within about 10% of the measured edge of absorption."]}, "run_times": {"this_property": ["Drawing of randomly displaced supercells: 2 s on 4 vCPUs (Intel Xeon).", "r²SCAN single point, 40 runs: from 10 s (120 atoms, 1 k-point) to 1.7 min (200 atoms, 2 k-points) on 16 vCPUs, summing to 19 min.", "r²SCAN DFPT permittivity and Born charges with their ground state (40 atoms, 12 k-points, further k-points of its own for the field's response): 38 s on 16 vCPUs (AMD EPYC).", "phono3py and FourPhonon, phonon Boltzmann transport with three-phonon scattering and randomly sampled four-phonon processes, after a fit of force constants to given forces (40 atoms, 105 three-phonon q-points): 6.4 min on 16 vCPUs (AMD EPYC).", "Together these used 6.9 vCPU-hours."]}}